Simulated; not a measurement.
{"formula": "TlNbOBr4", "space_group": "C2", "property": "lattice thermal conductivity", "of": {"temperature_K": 600}, "method": {"name": "the phonons' Boltzmann equation with three-phonon, four-phonon and isotope scattering, and wave-like tunnelling between branches, on forces from r²SCAN+rVV10", "program": "The DFT code, phono3py 4.13 and FourPhonon 1.3, with our own scripts for the force constants", "known_error": "In our tests near 300 K, some in PBEsol, crystals that were too anharmonic for this method or had imaginary modes came out at 0.3 to 4 times the measured value."}, "notes": ["The crystal is taken as perfectly ordered, and any mixing of its elements on one kind of site, as in a solid solution, would usually lower the conductivity, and greatly if their masses differ widely.", "An element's sites are numbered in the order in which the structure lists them.", "Wavevectors q are in the reciprocal axes of the conventional cell.", "The vibrations are calculated without spin–orbit coupling, which can shift them with such heavy atoms.", "The remaining notes are on the crystal's structure and ground state.", "The gap of a halide in r²SCAN+rVV10 is typically 25 to 35% too narrow, by our tests."], "caution": "Some of these results are doubtful; see the notes after them.", "structure": {"cell": {"a": 13.062, "b": 3.97, "c": 7.656, "beta": 107.62}, "sites": [["Tl", "2a", 0, 0, 0], ["Nb", "2b", 0, 0.5547, 0.5], ["O", "2b", 0, 0.9997, 0.5], ["Br", "4c", 0.1421, 0.4896, 0.3358], ["Br", "4c", 0.1467, 0.4902, 0.8084]], "relaxed_in": "r²SCAN+rVV10", "starting_structure": "a calculated one from the Materials Project"}, "values": {"conductivity_W_per_m_K": null}, "ground_state": {"method": "r²SCAN+rVV10", "program": "dft", "energy_above_hull_meV_per_atom": 0, "magnetic_order": "none"}, "notes_on_the_results": {"notes": ["The conductivity isn't settled, since at 600 K the calculated widths of its phonons are on average 14.6% of their frequencies, and we trust this perturbation theory only up to 8%. Without four-phonon scattering, whose calculated rates are unsure once they are so high, the mean width would be 8.3%. The fitted force constants give no imaginary phonon.", "The solution itself came to 0.60 W/(m K), as a mean over directions. That and the figures below may be far off, and count as no values. In our tests, crystals that were too anharmonic mostly came out at 0.4 to 0.9 times their measured conductivities, but CuI at 4 times. The force constants were fitted to the forces in 206 randomly displaced supercells, with Born charges found by perturbation theory with r²SCAN.", "By direction, the solution came to 0.22 W/(m K) along a, 1.29 along b and 0.31 along c, and its principal values are 0.20, 0.31 and 1.29. The lowest lies 6° from the normal to b and c. The lowest isn't settled, since much of it is tunnelling between modes, which this method overestimates across weakly bound layers or chains.", "The heat capacity is 1.50 MJ/(m³ K). In displacements as large as classical thermal motion's, the cubic forces are 26% of the harmonic ones. The strongest bonds set that figure, which says little of a loosely held atom. Over all the modes, most of which carry little heat, the phonons' widths are on average 14.6% of their frequencies, and would be 8.3% without four-phonon scattering. Four-phonon collisions make 39% of the scattering of those that carry the heat.", "Half of the heat is carried by phonons below 272 cm⁻¹, and nine tenths below 841, in a spectrum that reaches 911 and whose widest gap runs from 310 to 698. Half is carried by free paths of over 2.5 nm, in modes that hold 2.3% of the heat capacity. Half is carried by phonons that are faster than 3.3 km/s, and half by those that live longer than 0.41 ps. These medians follow whichever modes still carry the heat, so more scattering can raise them.", "By frequency, in steps of 100 cm⁻¹ from zero, the shares of the heat are 30, 10, 16, 0, 0, 0, 0, 26 and 19%. By branch, counted from the lowest at each wavevector, the first 6 carry 6, 7, 10, 2, 1 and 1%, and the other 15 together 72%.", "These are the 8 modes with the largest shares of the heat on this mesh of 1,710 wavevectors, each with its number of equivalent wavevectors, its frequency, speed and lifetime, and their joint share: branch 3 at q = (0, 0, 1/9), ×2, 14 cm⁻¹, 2.6 km/s, 17 ps, 1.3%; branch 3 at q = (1/5, 1/19, 0), ×4, 18 cm⁻¹, 2.9 km/s, 5.9 ps, 0.9%; branch 3 at q = (0, 1/19, 0), ×2, 16 cm⁻¹, 3.4 km/s, 7.6 ps, 0.8%; branch 3 at q = (1/5, 0, 0), ×2, 10 cm⁻¹, 1.9 km/s, 20 ps, 0.8%; branch 1 at q = (1/5, 0, 0), ×2, 5 cm⁻¹, 1.8 km/s, 22 ps, 0.8%; branch 3 at q = (0, 1/19, 1/9), ×4, 20 cm⁻¹, 2.9 km/s, 4.2 ps, 0.6%; branch 21 at q = (1/5, 1/19, 0), ×4, 744 cm⁻¹, 15 km/s, 0.27 ps, 0.6%; branch 2 at q = (0, 1/19, 1/9), ×4, 12 cm⁻¹, 1.8 km/s, 10 ps, 0.6%. The modes nearest Γ also stand for the longer waves that the mesh misses, so their shares, and those of the lowest frequencies, depend on the mesh. The four-phonon rates are sampled at random, so the lifetime and share of a mode that is scattered mostly that way can be far off.", "It would be 74% higher without four-phonon scattering, the same with one isotope of each element, and 6% lower by relaxation times, which treat every collision as resisting the flow. Tunnelling between modes gives 19% of it, or 0.12 W/(m K), which is left out of the shares of the heat above. Our own correction for the longest sound waves, which phono3py's mesh samples poorly, gives 4% of the conductivity. In grains of 100 nm, whose walls scatter every phonon, it is 0.58 W/(m K), or 97% as much. That includes 0.12 W/(m K) of tunnelling, which was calculated again with the walls' scattering added to the modes' widths. Of the heat in those grains, tunnelling aside, half is carried below 280 cm⁻¹ and nine tenths below 842, and the lowest three branches carry 21%. Tunnelling isn't calculated again for the mean values without four-phonon scattering and with one isotope of each element, but is held at 0.12 W/(m K).", "By the fitted force constants, the lowest optical mode at Γ is 30 cm⁻¹, moving the atoms mostly along a, with 61% of its kinetic energy on Tl, 19% on Br and 18% on Nb; and the lowest mode of the waves that double the cell, at q = (1, 0, 1/2), is 16 cm⁻¹, with 70% of its kinetic energy on Tl and 30% on Br (17% on Br1 and 13% on Br2). Under 40 cm⁻¹ the fit can be off by tens of cm⁻¹, and can hide a weak instability. A mode can be low because its atoms are heavy, so these shares needn't show which atom is held most loosely.", "At 600 K its phonons are strongly damped. Heat then also shifts their frequencies, which is left out, and can change the value by a third or more.", "A separate calculation of its harmonic spectrum, by frozen waves, found no imaginary mode at its own wavevectors."]}, "run_times": {"this_property": ["Drawing of randomly displaced supercells: 2 s on 4 vCPUs (AMD EPYC).", "r²SCAN+rVV10 single point, 120 runs: from 7 s (21 atoms, 18 k-points) to 25 s (35 atoms, 3×3×3 k-mesh) on 16 vCPUs, summing to 21 min.", "r²SCAN+rVV10 single point, 90 runs: from 8 s (21 atoms, 2×2×2 k-mesh) to 21 s (28 atoms, 2×2×2 k-mesh) on 4 vCPUs (AMD EPYC), summing to 23 min.", "r²SCAN DFPT permittivity and Born charges with their ground state (7 atoms, 80 k-points, further k-points of its own for the field's response): 17 s on 16 vCPUs (AMD EPYC).", "phono3py and FourPhonon, phonon Boltzmann transport with three-phonon scattering and randomly sampled four-phonon processes, after a fit of force constants to given forces (7 atoms, 1,710 three-phonon q-points): 6.8 min on 16 vCPUs (AMD EPYC).", "Together these used 9.0 vCPU-hours."]}}